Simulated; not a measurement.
{"formula": "Ti3Nb2Co2", "space_group": "C2/m", "property": "magnetic ordering temperature, exchange couplings and magnons", "method": {"name": "r²SCAN linear response, with a classical Monte Carlo", "program": "The DFT code and UppASD 6.0.2"}, "notes": ["The spins are turned slightly, with all the electrons free to relax, and the energy is mapped on E = −Σ J e·e over pairs of unit vectors, so a positive J favours parallel spins.", "The Curie–Weiss temperature is much rougher than an ordering temperature, and can have the wrong sign where couplings compete.", "A coupling's neighbours are the number of such pairs that an atom of its first site has, on average.", "An element's sites are numbered as they come in the structure.", "The remaining notes are on the crystal's structure and ground state.", "r²SCAN puts the magnetic metals Cr, Fe and Co too low in energy beside many of their compounds, so one that has been made can seem unstable, most of all where that element is among its competing phases.", "r²SCAN can give a metal moments that are too large, or that the real one lacks, and can choose the wrong order."], "caution": "Some of these results are doubtful; see the notes after them.", "values": {"curie_temperature_K": 67, "mean_field_temperature_K": 116, "curie_weiss_temperature_K": 116, "model_keeps_the_order": true, "magnon_bandwidth_meV": 195, "mean_spins_by_hirshfeld_partitioning_μB": {"Co": 0.5}, "chief_couplings": [{"pair": "Co–Co", "distance_Å": 2.94, "neighbours": 2, "J_meV": 9.2}, {"pair": "Co–Co", "distance_Å": 3.86, "neighbours": 1, "J_meV": -1.3}, {"pair": "Co–Co", "distance_Å": 3.94, "neighbours": 2, "J_meV": -0.7}, {"pair": "Co–Co", "distance_Å": 4.85, "neighbours": 2, "J_meV": 0.7}, {"pair": "Co–Co", "distance_Å": 5.88, "neighbours": 2, "J_meV": 2.6}, {"pair": "Co–Co", "distance_Å": 6.36, "neighbours": 1, "J_meV": 2.2}, {"pair": "Co–Co", "distance_Å": 6.36, "neighbours": 1, "J_meV": -0.4}]}, "structure": {"cell": {"a": 10.418, "b": 2.942, "c": 7.779, "beta": 115.46}, "sites": [["Ti", "2a", 0, 0, 0], ["Ti", "4i", 0.1116, 0, 0.4444], ["Nb", "4i", 0.3468, 0, 0.1723], ["Co", "4i", 0.3331, 0, 0.7601]], "relaxed_in": "r²SCAN", "starting_structure": "a calculated one from the Alexandria database"}, "ground_state": {"method": "r²SCAN", "program": "dft", "energy_above_hull_meV_per_atom": 123, "magnetic_order": "ferromagnetic", "kind_of_order_is_decided_in_this_method": false}, "notes_on_the_results": {"notes": ["In this calculation it is a metal. The moments on Ti1 (0.17 μB) and Ti2 (0.13 μB) count as induced, and not as spins. Induced moments are by Hirshfeld's partitioning. The spins of Co are given the atoms' own moments, by Hirshfeld's partitioning, since the DFT code's figure for the moment that turns with each is much smaller, or of the other sign. The magnons depend on that choice, and are rough.", "All of one atom's couplings add up to: Co +30.0 meV. The model fades them out between 12 and 24 Å, and each sum is of the faded ones, though the chief couplings are given whole.", "In the model this order is stable against every small turn, so no spiral, canting or other order lies lower. But the DFT code, with all the couplings that its k-mesh gives and none faded out, warned that the order is unstable. So it is doubtful that the order holds, though the model keeps it.", "Moments this small change their size as they turn, which the model leaves out, so the temperatures may be wrong by a factor of two or more.", "The magnons are from linear spin-wave theory without anisotropy, and the stiffness D of ħω = Dq² is 823 meV Å², the geometric mean of three principal values that run from 360 to 2400. That is an exchange stiffness A of 1.4 pJ/m. The stiffness is for the crystal's own net moment, which is 0.46 times the sum of the model's spins. With the two so far apart, neither stiffness is given as a value. The higher magnons would be broadened by the electrons' spin flips. The model holds these small moments at a fixed size, so its magnons may be far off.", "The response is on a k-mesh of 800 points, with a smearing of 0.1 eV.", "A metal's distant couplings converge slowly. In our test on 142 metals of up to 16 atoms, by the force theorem, a k-mesh 1.5 times as fine, with the couplings faded out by 36 Å, changed the mean-field temperature by a median 1%. It changed those stiffnesses and magnon speeds that we would give as values by a median 3%, and one in ten by over 14%, and it reversed the order's stability against small turns in 9 of the metals.", "The remaining notes are on the crystal's structure and ground state.", "The magnetic order is undecided, since the lowest states are too close to rank with confidence."]}, "run_times": {"this_property": ["r²SCAN single point (7 atoms, 144 k-points, spin-polarised, light settings): 15 s on 4 vCPUs (Intel Xeon).", "r²SCAN single point with exchange couplings (7 atoms, 800 k-points, spin-polarised): 20 min on 8 vCPUs (Intel Xeon).", "UppASD, classical Heisenberg Monte Carlo temperature scan with the model's ground state and spin waves (2 spins and 1,084 couplings per cell, supercells of some thousands of spins): 7.4 min on 2 vCPUs (AMD EPYC).", "Together these used 2.9 vCPU-hours."]}}